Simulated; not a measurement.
{"formula": "Ti8ON7", "space_group": "Fm-3m", "property": "dilute substitutional solute", "of": {"solute": "Co"}, "method": {"name": "r²SCAN supercell, relaxed in a fixed cell and corrected for its strain", "program": "dft", "known_error": "In pure non-magnetic metals, plain r²SCAN missed 22 measured heats of solution by 0.13 eV on average and up to 0.5, 32 changes of volume by 0.6 Å³ and up to 3.8, with transition metals' the worst, and 18 bindings with a vacancy by 0.07 eV and up to 0.2, and all three heats at saturation were 0.3 to 0.7 eV too high; no compound was checked."}, "notes": ["One atom of Co took the place of one of Ti or N or O in a supercell of 96 atoms that repeats every 10.4 Å, and the atoms were relaxed in the fixed cell. Each of five unlike sites was calculated.", "No site between the atoms was calculated. Each relaxation kept its starting symmetry, so a lower form with less would have been missed. Zero-point motion and the entropy of vibrations are left out.", "An element's sites are numbered in the order in which the structure lists them."], "structure": {"cell": {"a": 8.483}, "sites": [["Ti", "8c", 0.25, 0.25, 0.25], ["Ti", "24e", 0.2612, 0, 0], ["O", "4a", 0, 0, 0], ["N", "4b", 0.5, 0.5, 0.5], ["N", "24d", 0, 0.25, 0.25]], "relaxed_in": "r²SCAN", "starting_structure": "an ordered model of a disordered alloy, made by putting other elements into a structure from the Materials Project or the Crystallography Open Database and relaxing it with the learned potential PET-OMat"}, "values": {"replaces": "Ti", "site": ["Ti", "24e", 0.2612, 0, 0], "heat_of_solution_from_its_element_eV": 2.55, "chemical_potential_of_the_replaced_atom_for_that_heat_from_its_element_eV": -1.0, "heat_of_solution_at_saturation_eV": 2.55, "change_of_volume_Å3_per_solute_atom": -1.2, "solute_moment_μB": 2.0}, "ground_state": {"method": "r²SCAN", "program": "dft", "energy_above_hull_meV_per_atom": 2, "magnetic_order": "none"}, "notes_on_the_results": {"notes": ["Its heat of solution on Ti2 is 2.55 eV, counted from ferromagnetic fcc Co (space group Fm-3m, lower in r²SCAN than its usual form). That is for the growth of the host that favours the solute most, with a chemical potential, counted from the element at 0 K, of −1.00 eV for Ti, in equilibrium with solid TiN from the Materials Project and solid Ti₂O₃ from the Materials Project. It would be 2.72 eV on Ti1, 3.10 eV on N2, 3.44 eV on O and 3.56 eV on N1, in the growth that favours each. So those differences aren't site preferences. In a growth in which the host is poorest in Ti, the Co prefers the site of Ti2 to that of N2 by 0.58 eV. In a growth in which the host is poorest in N, the Co prefers the site of Ti2 to that of N2 by 0.51 eV. In a growth in which the host is poorest in O, the Co prefers the site of Ti2 to that of N2 by 0.51 eV. None of the compounds of Co that were calculated would form first in that growth, so the heat at saturation is the same. The higher that is, the less dissolves. r²SCAN puts the magnetic metal Co too low in energy beside many of its compounds, so a heat that is counted from it may be some tenths of an eV too high, above all where the solute loses its moment.", "Relaxing moves the nearest atoms: 5 N by 0.04 Å outwards on average; 1 O by 0.07 Å outwards. By the cell's stress and the host's bulk modulus, each atom of Co would shrink the crystal by 1.2 Å³, or 13% of a mean atom's volume. The Co has a moment of 1.97 μB. A real solute's may fluctuate or be screened, which this calculation can't show, and its size and heat depend on it. The cell has a net moment of 2.54 μB, along the solute's. The host's largest moments, up to 0.16 μB, are on 1 Ti at 4.1 Å from the solute's site."]}, "run_times": {"this_property": ["Choice of a supercell: 2 s on 16 vCPUs (AMD EPYC).", "r²SCAN single point, 3 runs (16 atoms, 1,080 k-points): 71 to 91 s each on 4 vCPUs (AMD EPYC), summing to 4.1 min.", "r²SCAN single point, 10 runs (96 atoms): from 64 s (3×3×3 k-mesh, spin-polarised) to 12 min (180 k-points, spin-polarised) on 16 vCPUs (AMD EPYC), summing to 43 min.", "r²SCAN relaxation in a fixed cell, 18 runs (96 atoms, 3×3×3 k-mesh): from 57 s (5 steps) to 8.1 min (spin-polarised, 8 steps) on 16 vCPUs (AMD EPYC), summing to 45 min.", "Together these used 24 vCPU-hours.", "Its runs, timed or not, include those on the perfect crystal, but not any shared ones behind its elements' energies and its competing phases."]}}